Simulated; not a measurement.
{"formula": "LiTbSe2", "space_group": "R-3m", "property": "point defect", "of": {"defect": "Li on Tb's site"}, "method": {"name": "r²SCAN supercell at one k-point, searched from several starting structures in PBEsol, corrected for its size, and set against HSE06's band edges", "program": "VASP 6.6.1, with our DFT code for the band edges and the permittivity, and pydefect 0.10.1 for the correction"}, "notes": ["Charges from 0 to −2 were calculated, in a supercell of 48 atoms whose images lie 10.7 Å apart. There, at one mean-value k-point, away from Γ, VASP relaxed nine defect structures with PBEsol, and then, with r²SCAN, the best at each charge that the defect held. A relaxation stops, often at its first step in the second functional, once it is predicted to gain under 4 meV more in the first or 8 meV in the second, and that gain is counted. One that runs out of steps may have up to 50 meV left. The size correction (after Kumagai and Oba) uses a static permittivity of 17 to 21 by axis.", "Aligned by the mean electrostatic potential, HSE06's valence-band top lies 0.28 eV below r²SCAN's, and its conduction-band bottom 0.09 eV above r²SCAN's, whose gap is 1.94 eV with the supercell's settings. The 4f electrons of Tb are held in the core, so any band edge, level or trapping that they would bring is left out. Unless it is said below, a deep level stays put while those edges move, so its depth changes by that edge's shift.", "This Li has no valence electron left to give once the defect's charge is −2, so at 0 the further holes are on the host's atoms. Only the nearest neighbours are listed, so longer bonds may be left out.", "The remaining notes are on the crystal's structure and ground state.", "Tb is calculated as trivalent, with its 4f electrons held in the core, so their moment and levels are left out. Its PAW file is pslibrary's, regenerated with an added f projector that was set by agreement with VASP.", "The gap in r²SCAN is typically 20 to 30% too narrow, by our tests."], "caution": "Some of these results are doubtful; see the notes after them.", "values": {"host_band_gap_eV": 2.31, "stable_charges": [0, -2], "further_charges_may_be_stable": true, "transition_levels": [{"charges": "0/-2", "above_valence_band_eV": 0.41, "below_conduction_band_eV": 1.9}], "formation_energy_with_fermi_level_at_valence_band_top_eV": {"0": 1.62, "-2": 2.44}, "formation_energy_with_fermi_level_in_mid_gap_eV": 0.14, "growth_for_these_energies": {"favours_the_defect": "most", "chemical_potentials_from_elements_at_0_K_eV": {"Li": -2.14, "Tb": -5.7}, "in_equilibrium_with": ["elemental Se", "solid Li₂Se from the Materials Project"]}, "opposite_growth": {"chemical_potentials_from_elements_at_0_K_eV": {"Li": -0.64, "Tb": -1.18}, "in_equilibrium_with": ["solid Li₃Tb₅Se₈ from Alexandria"], "adds_to_formation_energy_eV": 3.01}}, "structure": {"cell": {"a": 4.074, "c": 19.484}, "sites": [["Li", "3a", 0, 0, 0], ["Tb", "3b", 0, 0, 0.5], ["Se", "6c", 0, 0, 0.2507]], "relaxed_in": "r²SCAN", "starting_structure": "a calculated one from the Materials Project"}, "ground_state": {"method": "r²SCAN", "program": "our DFT code", "energy_above_hull_meV_per_atom": 0, "magnetic_order_without_4f_moments": "none"}, "notes_on_the_results": {"notes": ["The level (0/−2) takes more than one electron at once, but there the charge −1 lies 0.06 eV higher with its hole self-trapped (and its self-interaction taken out), so near that a negative U isn't shown.", "At a charge of −2, it has 6 Se at 2.88 to 2.91 Å, where Tb had 6 Se at 2.87 Å. At a charge of 0, it has 6 Se at 2.58 to 3.08 Å, where Tb had 6 Se at 2.87 Å, and lies 0.6 Å off the site, and 2 Se atoms have moved 0.8 Å towards the defect's site, and two Se have formed a bond of 2.44 Å.", "The following capture's numbers are only for information, and aren't settled, since one of its two states is never stable. At a charge of −1 the defect can capture an electron from the conduction-band bottom, which frees 1.96 eV. The atoms then move, by 2.9 amu^½ Å in mass-weighted distance, and give 0.67 eV to phonons, so the emission peaks at 1.28 eV. Of that relaxation, 0.21 eV is the correction for the cell's size, mostly for the ions' polarisation beyond it. The motion and its forces are only those within the cell. By the forces that set off that motion, the phonons' mean energy is 26 meV, and so the Huang–Rhys factor is 26. That makes the band 0.31 eV wide at half its height in the cold, and 0.46 eV at 300 K. The two states' parabolas cross 0.61 eV up, which is the classical barrier to capture without light. Any error in HSE06's gap passes into these energies. This capture is at the level (−1/−2), 0.35 eV above the valence-band top and 1.96 eV below the conduction-band bottom. That isn't among the levels above, since the state at a charge of −1 misses being stable by 0.06 eV where it comes nearest. In that state the hole traps itself. 50% of its orbital is on one Se, with 13% in all on two more Se nearby. The first Se's 4 bonds to Li, of 2.70 to 2.88 Å, lengthen by between 0.19 and 0.31 Å, and its 2 bonds to Tb, of 2.82 Å, lengthen by 0.15 Å.", "No run was made at a positive charge, since the search stops where PBEsol shows no level of the defect's own for more holes, so such a state isn't ruled out.", "With the Fermi level at the valence-band top, the formation energy is 2.09 eV at a charge of −1. By these runs that charge is never stable.", "With the Fermi level less than 1.08 eV below the conduction-band bottom its energy is below zero, so it would form until it had pushed the Fermi level back.", "The remaining notes are on the crystal's structure and ground state.", "Learned potentials relaxed some other structures of this formula and put them higher, and DFT didn't calculate them, so one may still be lower."], "on_the_method": {"known_error": "This sort of defect wasn't checked systematically, but donors' levels deeper than 0.1 eV were 0.4 eV from measured ones on average, and anion vacancies' 0.6 eV; formation energies were 0.5 eV off for Schottky and Frenkel pairs, nearly all in halides, and a like calculation of neutral oxygen vacancies was 0.8 eV off."}}, "run_times": {"this_property": ["Our DFT code, r²SCAN single point (4 atoms, 108 k-points): 7 s on 4 vCPUs (AMD EPYC).", "Our DFT code, HSE06 single point with band energies (4 atoms, 108 k-points, bands at 1 k-point): 25 s on 16 vCPUs (AMD EPYC).", "Our DFT code, r²SCAN single point with band energies (4 atoms, 196 k-points, bands at 4 k-points): 8 s on 4 vCPUs (AMD EPYC).", "Our DFT code, r²SCAN DFPT Γ-point phonons, permittivity and Born charges with their ground state (4 atoms, 108 k-points, 864-point k-mesh for the field's response in a reduced basis, 1,176-point k-mesh for the sum of the electric susceptibility): 3.1 min on 4 vCPUs (Intel Xeon 6975P-C).", "Our DFT code, r²SCAN DFPT Γ-point phonons with their ground state (4 atoms, 392 k-points): 1.7 min on 4 vCPUs (Intel Xeon 6975P-C).", "pydefect, finite-size charge corrections, 13 runs: 2 to 4 s each on 4 vCPUs (Intel Xeon), summing to 32 s.", "Its runs, timed or not, include those on the perfect crystal, and any on an element, but not those behind its hull of competing phases."]}}